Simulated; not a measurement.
{"series": "On surfaces of ZrF₄, Ga(NMe₂)₃ hands one NMe₂ to a metal atom, and leaves with one of the surface's halogen atoms", "what_changes": "the face or the site", "about": "These values are gathered from the members' own records, and the series may have further members that aren't given here. A pair of members is compared in the methods that have both. The methods disagree on it if two put it in opposite orders, each by more than any stated margin, and it's otherwise too close to tell if one is within that margin. Signs are counted likewise. A percentage is null where the mean size is within the margin. Agreement between methods doesn't show that they're right.", "quantities": [{"quantity": "the barrier from the lowest earlier minimum on the surface to the saddle, in eV", "methods_and_checks": ["A model of a step in thermal atomic layer etching. Materials and reagents are varied systematically, so this pair needn't be a known or workable etch. A star marks what is bound to the surface. Each gas is the one written molecule, though some would condense or form dimers, as those of Al and Ga do strongly. Plane-wave PAW DFT on slabs in the DFT code, with no zero-point terms. A learned potential proposed the structures, r²SCAN+rVV10 converged them, and any other method is a single point on those. This sort missed our check against the temperatures at which chlorosilanes begin to exchange Cl for F on fluoride powders, which tests only an order. Over 14 cases, the path's highest point over the free reagent in r²SCAN+rVV10 put 16 of 22 like pairs (73%) in the measured order, where the mark was 75% and chance gives 50%. No other reagent or sort of surface was tested. Si(CH₃)₄, which doesn't react, lay above SiCl₄ on 5 of the 5 fluorides that have both values, where the mark was 5 of 6. No single step's measured barrier was found. RPBE has no dispersion term, so can put a state that dispersion binds, as it does a large adsorbed molecule, far too high. The methods' agreement is therefore also counted without it. A search with twice the effort and another seed led DFT to a highest saddle or a product over 0.1 eV lower in 8 of 28 repeated cases (by up to 1.19 eV), and to another sort of outcome in 3. On bare oxides alone, it found a lower one in 4 of 7. "], "members": [{"member": "β-ZrF₄(-111)", "note": "F* + Ga(NMe₂)₃ → NMe₂* + GaF(NMe₂)₂. NMe₂ is dimethylamide. Ga goes to a terminal F of the same Zr atom. The Ga–F bond is already made at the path's start, and its forming may have a barrier. In r²SCAN+rVV10 this path's own products lie 1.4 eV above the saddle.", "r²SCAN+rVV10": 0.71, "HSE06-D3(BJ)": 0.82, "rev-vdW-DF2": 0.8, "RPBE": 1.05}, {"member": "β-ZrF₄(100)", "note": "F* + Ga(NMe₂)₃ → NMe₂* + GaF(NMe₂)₂. NMe₂ is dimethylamide. Ga goes to a bridging F of the same Zr atom. The Ga–F bond is already made at the path's start, and its forming may have a barrier. The path starts after a move of one of the surface's F, whose barrier is unknown. In r²SCAN+rVV10 this path's own products lie 1.8 eV above the saddle. Its own record lists a doubt.", "r²SCAN+rVV10": 0.77, "HSE06-D3(BJ)": 0.84, "rev-vdW-DF2": 0.75, "RPBE": 0.85}, {"member": "β-ZrF₄(100) with one added ZrF₄ unit", "note": "F* + Ga(NMe₂)₃ → NMe₂* + GaF(NMe₂)₂. NMe₂ is dimethylamide. Ga goes to a bridging F of the same Zr atom. In r²SCAN+rVV10 this path's own products lie 1.3 eV above the saddle. Its starting surface lies 0.1 eV above its lowest form. Its own record lists a doubt.", "HSE06-D3(BJ)": 0.91, "rev-vdW-DF2": 0.82, "RPBE": 0.73}]}, {"quantity": "the largest rise on the whole way from the reactants to the products, any desorption included, in eV", "methods_and_checks": ["A model of a step in thermal atomic layer etching. Materials and reagents are varied systematically, so this pair needn't be a known or workable etch. A star marks what is bound to the surface. Each gas is the one written molecule, though some would condense or form dimers, as those of Al and Ga do strongly. Plane-wave PAW DFT on slabs in the DFT code, with no zero-point terms. A learned potential proposed the structures, r²SCAN+rVV10 converged them, and any other method is a single point on those. This sort missed our check against the temperatures at which chlorosilanes begin to exchange Cl for F on fluoride powders, which tests only an order. Over 14 cases, the path's highest point over the free reagent in r²SCAN+rVV10 put 16 of 22 like pairs (73%) in the measured order, where the mark was 75% and chance gives 50%. No other reagent or sort of surface was tested. Si(CH₃)₄, which doesn't react, lay above SiCl₄ on 5 of the 5 fluorides that have both values, where the mark was 5 of 6. No single step's measured barrier was found. RPBE has no dispersion term, so can put a state that dispersion binds, as it does a large adsorbed molecule, far too high. The methods' agreement is therefore also counted without it. A search with twice the effort and another seed led DFT to a highest saddle or a product over 0.1 eV lower in 8 of 28 repeated cases (by up to 1.19 eV), and to another sort of outcome in 3. On bare oxides alone, it found a lower one in 4 of 7. "], "members": [{"member": "β-ZrF₄(-111)", "note": "F* + Ga(NMe₂)₃ → NMe₂* + GaF(NMe₂)₂. NMe₂ is dimethylamide. Ga goes to a terminal F of the same Zr atom. The Ga–F bond is already made at the path's start, and its forming may have a barrier. In r²SCAN+rVV10 this path's own products lie 1.4 eV above the saddle.", "r²SCAN+rVV10": 2.11, "HSE06-D3(BJ)": 1.91, "rev-vdW-DF2": 1.7, "RPBE": 1.14}, {"member": "β-ZrF₄(100)", "note": "F* + Ga(NMe₂)₃ → NMe₂* + GaF(NMe₂)₂. NMe₂ is dimethylamide. Ga goes to a bridging F of the same Zr atom. The Ga–F bond is already made at the path's start, and its forming may have a barrier. The path starts after a move of one of the surface's F, whose barrier is unknown. In r²SCAN+rVV10 this path's own products lie 1.8 eV above the saddle. Its own record lists a doubt.", "r²SCAN+rVV10": 2.54, "HSE06-D3(BJ)": 2.22, "rev-vdW-DF2": 1.98, "RPBE": 0.95}, {"member": "β-ZrF₄(100) with one added ZrF₄ unit", "note": "F* + Ga(NMe₂)₃ → NMe₂* + GaF(NMe₂)₂. NMe₂ is dimethylamide. Ga goes to a bridging F of the same Zr atom. In r²SCAN+rVV10 this path's own products lie 1.3 eV above the saddle. Its rise runs up to a product that has a lower form."}], "agreement": {"margin": 0.03, "all methods but RPBE": {"on_each_member's_sign": {"agree": 2, "disagree": 0}, "on_each_pair's_order": {"agree": 1, "disagree": 0}}, "all methods": {"on_each_member's_sign": {"agree": 2, "disagree": 0}, "on_each_pair's_order": {"agree": 0, "disagree": 1}}, "HSE06-D3(BJ) against r²SCAN+rVV10": {"on_each_member's_sign": {"agree": 2, "disagree": 0}, "on_each_pair's_order": {"agree": 1, "disagree": 0}, "mean_difference": -0.26, "mean_absolute_difference_as_percent_of_the_mean_size": 11.2, "mean_absolute_difference_in_changes_between_members_as_percent_of_their_mean_size": 27.9}, "rev-vdW-DF2 against r²SCAN+rVV10": {"on_each_member's_sign": {"agree": 2, "disagree": 0}, "on_each_pair's_order": {"agree": 1, "disagree": 0}, "mean_difference": -0.485, "mean_absolute_difference_as_percent_of_the_mean_size": 20.9, "mean_absolute_difference_in_changes_between_members_as_percent_of_their_mean_size": 34.9}, "RPBE against r²SCAN+rVV10": {"on_each_member's_sign": {"agree": 2, "disagree": 0}, "on_each_pair's_order": {"agree": 0, "disagree": 1}, "mean_difference": -1.28, "mean_absolute_difference_as_percent_of_the_mean_size": 55.1, "mean_absolute_difference_in_changes_between_members_as_percent_of_their_mean_size": 144.2}}}, {"quantity": "the saddle's energy from the gas, in eV", "methods_and_checks": ["A model of a step in thermal atomic layer etching. Materials and reagents are varied systematically, so this pair needn't be a known or workable etch. A star marks what is bound to the surface. Each gas is the one written molecule, though some would condense or form dimers, as those of Al and Ga do strongly. Plane-wave PAW DFT on slabs in the DFT code, with no zero-point terms. A learned potential proposed the structures, r²SCAN+rVV10 converged them, and any other method is a single point on those. This sort missed our check against the temperatures at which chlorosilanes begin to exchange Cl for F on fluoride powders, which tests only an order. Over 14 cases, the path's highest point over the free reagent in r²SCAN+rVV10 put 16 of 22 like pairs (73%) in the measured order, where the mark was 75% and chance gives 50%. No other reagent or sort of surface was tested. Si(CH₃)₄, which doesn't react, lay above SiCl₄ on 5 of the 5 fluorides that have both values, where the mark was 5 of 6. No single step's measured barrier was found. RPBE has no dispersion term, so can put a state that dispersion binds, as it does a large adsorbed molecule, far too high. The methods' agreement is therefore also counted without it. A search with twice the effort and another seed led DFT to a highest saddle or a product over 0.1 eV lower in 8 of 28 repeated cases (by up to 1.19 eV), and to another sort of outcome in 3. On bare oxides alone, it found a lower one in 4 of 7. "], "members": [{"member": "β-ZrF₄(-111)", "note": "F* + Ga(NMe₂)₃ → NMe₂* + GaF(NMe₂)₂. NMe₂ is dimethylamide. Ga goes to a terminal F of the same Zr atom. The Ga–F bond is already made at the path's start, and its forming may have a barrier. In r²SCAN+rVV10 this path's own products lie 1.4 eV above the saddle.", "r²SCAN+rVV10": -1.35, "HSE06-D3(BJ)": -1.03, "rev-vdW-DF2": -0.82, "RPBE": 1.14}, {"member": "β-ZrF₄(100)", "note": "F* + Ga(NMe₂)₃ → NMe₂* + GaF(NMe₂)₂. NMe₂ is dimethylamide. Ga goes to a bridging F of the same Zr atom. The Ga–F bond is already made at the path's start, and its forming may have a barrier. The path starts after a move of one of the surface's F, whose barrier is unknown. In r²SCAN+rVV10 this path's own products lie 1.8 eV above the saddle. Its own record lists a doubt.", "r²SCAN+rVV10": -1.87, "HSE06-D3(BJ)": -1.5, "rev-vdW-DF2": -1.27, "RPBE": 0.95}, {"member": "β-ZrF₄(100) with one added ZrF₄ unit", "note": "F* + Ga(NMe₂)₃ → NMe₂* + GaF(NMe₂)₂. NMe₂ is dimethylamide. Ga goes to a bridging F of the same Zr atom. In r²SCAN+rVV10 this path's own products lie 1.3 eV above the saddle. Its starting surface lies 0.1 eV above its lowest form. Its own record lists a doubt.", "r²SCAN+rVV10": -1.33, "HSE06-D3(BJ)": -1.02, "rev-vdW-DF2": -0.85, "RPBE": 0.99}], "agreement": {"margin": 0.03, "all methods but RPBE": {"on_each_member's_sign": {"agree": 3, "disagree": 0}, "on_each_pair's_order": {"agree": 2, "disagree": 0, "too_close_to_tell": 1}}, "all methods": {"on_each_member's_sign": {"agree": 0, "disagree": 3}, "on_each_pair's_order": {"agree": 2, "disagree": 0, "too_close_to_tell": 1}}, "HSE06-D3(BJ) against r²SCAN+rVV10": {"on_each_member's_sign": {"agree": 3, "disagree": 0}, "on_each_pair's_order": {"agree": 2, "disagree": 0, "too_close_to_tell": 1}, "mean_difference": 0.333, "mean_absolute_difference_as_percent_of_the_mean_size": 22.0, "mean_absolute_difference_in_changes_between_members_as_percent_of_their_mean_size": 11.1}, "rev-vdW-DF2 against r²SCAN+rVV10": {"on_each_member's_sign": {"agree": 3, "disagree": 0}, "on_each_pair's_order": {"agree": 2, "disagree": 0, "too_close_to_tell": 1}, "mean_difference": 0.537, "mean_absolute_difference_as_percent_of_the_mean_size": 35.4, "mean_absolute_difference_in_changes_between_members_as_percent_of_their_mean_size": 22.2}, "RPBE against r²SCAN+rVV10": {"on_each_member's_sign": {"agree": 0, "disagree": 3}, "on_each_pair's_order": {"agree": 2, "disagree": 0, "too_close_to_tell": 1}, "mean_difference": 2.54, "mean_absolute_difference_as_percent_of_the_mean_size": 167.7, "mean_absolute_difference_in_changes_between_members_as_percent_of_their_mean_size": 92.6}}}, {"quantity": "the adsorption energy, in eV", "methods_and_checks": ["A model of a step in thermal atomic layer etching. Materials and reagents are varied systematically, so this pair needn't be a known or workable etch. A star marks what is bound to the surface. Each gas is the one written molecule, though some would condense or form dimers, as those of Al and Ga do strongly. Plane-wave PAW DFT on slabs in the DFT code, with no zero-point terms. A learned potential proposed the structures, r²SCAN+rVV10 converged them, and any other method is a single point on those. This sort missed our check against the temperatures at which chlorosilanes begin to exchange Cl for F on fluoride powders, which tests only an order. Over 14 cases, the path's highest point over the free reagent in r²SCAN+rVV10 put 16 of 22 like pairs (73%) in the measured order, where the mark was 75% and chance gives 50%. No other reagent or sort of surface was tested. Si(CH₃)₄, which doesn't react, lay above SiCl₄ on 5 of the 5 fluorides that have both values, where the mark was 5 of 6. No single step's measured barrier was found. RPBE has no dispersion term, so can put a state that dispersion binds, as it does a large adsorbed molecule, far too high. The methods' agreement is therefore also counted without it. A search with twice the effort and another seed led DFT to a highest saddle or a product over 0.1 eV lower in 8 of 28 repeated cases (by up to 1.19 eV), and to another sort of outcome in 3. On bare oxides alone, it found a lower one in 4 of 7. "], "members": [{"member": "β-ZrF₄(-111)", "note": "F* + Ga(NMe₂)₃ → NMe₂* + GaF(NMe₂)₂. NMe₂ is dimethylamide. The gas is bound as an adduct, by its Ga to the surface's F.", "r²SCAN+rVV10": -2.06, "HSE06-D3(BJ)": -1.86, "rev-vdW-DF2": -1.62, "RPBE": 0.09}, {"member": "β-ZrF₄(100)", "note": "F* + Ga(NMe₂)₃ → NMe₂* + GaF(NMe₂)₂. NMe₂ is dimethylamide. The gas is bound as an adduct, by its Ga to the surface's F. Its own record lists a doubt.", "r²SCAN+rVV10": -2.65, "HSE06-D3(BJ)": -2.34, "rev-vdW-DF2": -2.02, "RPBE": 0.1}, {"member": "β-ZrF₄(100) with one added ZrF₄ unit", "note": "F* + Ga(NMe₂)₃ → NMe₂* + GaF(NMe₂)₂. NMe₂ is dimethylamide. The gas is bound as an adduct, by its Ga to the surface's F. Its starting surface lies 0.1 eV above its lowest form. Its own record lists a doubt.", "HSE06-D3(BJ)": -1.93, "rev-vdW-DF2": -1.67, "RPBE": 0.27}]}, {"quantity": "the reaction energy, in eV", "methods_and_checks": ["A model of a step in thermal atomic layer etching. Materials and reagents are varied systematically, so this pair needn't be a known or workable etch. A star marks what is bound to the surface. Each gas is the one written molecule, though some would condense or form dimers, as those of Al and Ga do strongly. Plane-wave PAW DFT on slabs in the DFT code, with no zero-point terms. A learned potential proposed the structures, r²SCAN+rVV10 converged them, and any other method is a single point on those. This sort missed our check against the temperatures at which chlorosilanes begin to exchange Cl for F on fluoride powders, which tests only an order. Over 14 cases, the path's highest point over the free reagent in r²SCAN+rVV10 put 16 of 22 like pairs (73%) in the measured order, where the mark was 75% and chance gives 50%. No other reagent or sort of surface was tested. Si(CH₃)₄, which doesn't react, lay above SiCl₄ on 5 of the 5 fluorides that have both values, where the mark was 5 of 6. No single step's measured barrier was found. RPBE has no dispersion term, so can put a state that dispersion binds, as it does a large adsorbed molecule, far too high. The methods' agreement is therefore also counted without it. A search with twice the effort and another seed led DFT to a highest saddle or a product over 0.1 eV lower in 8 of 28 repeated cases (by up to 1.19 eV), and to another sort of outcome in 3. On bare oxides alone, it found a lower one in 4 of 7. "], "members": [{"member": "β-ZrF₄(-111)", "note": "F* + Ga(NMe₂)₃ → NMe₂* + GaF(NMe₂)₂. NMe₂ is dimethylamide.", "r²SCAN+rVV10": 0.06, "HSE06-D3(BJ)": 0.05, "rev-vdW-DF2": 0.08, "RPBE": 0.17}, {"member": "β-ZrF₄(100)", "note": "F* + Ga(NMe₂)₃ → NMe₂* + GaF(NMe₂)₂. NMe₂ is dimethylamide. Its own record lists a doubt.", "r²SCAN+rVV10": -0.11, "HSE06-D3(BJ)": -0.12, "rev-vdW-DF2": -0.05, "RPBE": 0.22}, {"member": "β-ZrF₄(100) with one added ZrF₄ unit", "note": "F* + Ga(NMe₂)₃ → NMe₂* + GaF(NMe₂)₂. NMe₂ is dimethylamide. The surfaces before and after are each in the lowest form that was found with the ligand on that atom, and not the path's own. In that form the metal atom has moved by 2.2 Å, and the value includes that. Any moves count from a rebuilt surface, 0.06 eV below the prepared one in r²SCAN+rVV10, in which the Zr atom has 6 F as neighbours. r²SCAN+rVV10 chose those forms, and in rev-vdW-DF2, RPBE and HSE06-D3(BJ) the path's own starting surface is lower. Its own record lists a doubt.", "r²SCAN+rVV10": -0.19, "rev-vdW-DF2": -0.37, "RPBE": -0.7, "HSE06-D3(BJ)": -0.41, "ωB97M-V": -0.06}], "agreement": {"margin": 0.03, "all methods but RPBE": {"on_each_member's_sign": {"agree": 3, "disagree": 0}, "on_each_pair's_order": {"agree": 3, "disagree": 0}}, "all methods": {"on_each_member's_sign": {"agree": 2, "disagree": 1}, "on_each_pair's_order": {"agree": 2, "disagree": 1}}, "HSE06-D3(BJ) against r²SCAN+rVV10": {"on_each_member's_sign": {"agree": 3, "disagree": 0}, "on_each_pair's_order": {"agree": 3, "disagree": 0}, "mean_difference": -0.08, "mean_absolute_difference_as_percent_of_the_mean_size": 66.7, "mean_absolute_difference_in_changes_between_members_as_percent_of_their_mean_size": 84.0}, "rev-vdW-DF2 against r²SCAN+rVV10": {"on_each_member's_sign": {"agree": 3, "disagree": 0}, "on_each_pair's_order": {"agree": 3, "disagree": 0}, "mean_difference": -0.0333, "mean_absolute_difference_as_percent_of_the_mean_size": 72.2, "mean_absolute_difference_in_changes_between_members_as_percent_of_their_mean_size": 96.0}, "RPBE against r²SCAN+rVV10": {"on_each_member's_sign": {"agree": 2, "disagree": 1}, "on_each_pair's_order": {"agree": 2, "disagree": 1}, "mean_difference": -0.0233, "mean_absolute_difference_as_percent_of_the_mean_size": 263.9, "mean_absolute_difference_in_changes_between_members_as_percent_of_their_mean_size": 336.0}}}]}